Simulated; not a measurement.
{"formula": "AgIn4GaSe8", "space_group": "P-42m", "property": "dielectric response", "method": {"name": "r²SCAN perturbation theory for the field, and r²SCAN+rVV10 finite displacements for the vibrations, at 0 K", "program": "dft", "known_error": "In our tests against measurements, in r²SCAN, electronic permittivities over 5, in transition metals' compounds, were typically 16% too high (12 crystals), and static ones under 20 in those compounds were 13% off (10, mostly measured at room temperature)."}, "notes": ["In our tests on crystals that have gaps under 1.5 eV and no Pb or Bi, the electronic permittivity was up to 40% off.", "The indices and the reflectance, at normal incidence, hold well below the gap and above the vibrations, and the polarisability is by Clausius and Mossotti's relation. A single permittivity is a mean over directions, and the single index and the reflectance follow from the mean electronic permittivity. The principal indices are listed lowest first, and the birefringence is their spread.", "Tensors have x along a and y in the plane of a and b, and a Born tensor is that of the atom at its site's listed position, with a row for each direction of the field. An element's sites are numbered in the structure's order.", "The listed frequencies are harmonic, at Γ and transverse, with each degenerate set given once. Stability away from Γ wasn't calculated.", "The static permittivity is for a cell that keeps its shape, so it leaves out any part from a piezoelectric strain.", "The remaining notes are on the crystal's structure and ground state.", "r²SCAN+rVV10 puts Cu's and Ag's filled d levels too high, so such a compound's gap is typically 0.6 to 1.1 eV too narrow, and can close."], "caution": "Some of these results are doubtful; see the notes after them.", "structure": {"cell": {"a": 5.795, "c": 11.533}, "sites": [["Ag", "1a", 0, 0, 0], ["In", "4m", 0, 0.5, 0.2522], ["Ga", "1b", 0.5, 0.5, 0.5], ["Se", "4n", 0.2401, 0.2401, 0.3986], ["Se", "4n", 0.2731, 0.2731, 0.8795]], "relaxed_in": "r²SCAN+rVV10", "starting_structure": "a calculated one, made by putting other elements into a structure from the Materials Project or the Crystallography Open Database and relaxing it with the learned potential PET-OMat"}, "values": {"static_permittivity": 11.0, "electronic_permittivity": 7.18, "ionic_permittivity": 3.82, "refractive_index": 2.68, "principal_refractive_indices": [2.676, 2.681, 2.681], "birefringence": 0.005, "reflectance_below_the_gap": 0.208, "electronic_polarisability_Å3_per_formula_unit": 62.2, "static_permittivity_tensor": [[11.4, 0, 0], [0, 11.4, 0], [0, 0, 10.1]], "electronic_permittivity_tensor": [[7.19, 0, 0], [0, 7.19, 0], [0, 0, 7.16]], "born_charges_e": [{"site": "Ag", "mean": 1.12, "tensor": [[1.05, 0, 0], [0, 1.05, 0], [0, 0, 1.26]]}, {"site": "In", "mean": 2.84, "tensor": [[3.21, -0.38, 0], [0.56, 2.78, 0], [0, 0, 2.54]]}, {"site": "Ga", "mean": 2.53, "tensor": [[2.42, 0, 0], [0, 2.42, 0], [0, 0, 2.76]]}, {"site": "Se1", "mean": -2.05, "tensor": [[-2.03, 0.45, -0.4], [0.45, -2.03, -0.4], [-0.53, -0.53, -2.07]]}, {"site": "Se2", "mean": -1.71, "tensor": [[-1.83, 0.83, 0.23], [0.83, -1.83, 0.23], [0.03, 0.03, -1.47]]}], "infrared_active_frequencies_cm-1": [32, 43, 45, 67, 80, 82, 110, 135, 140, 160, 174, 187, 211, 212, 219, 219, 244], "permittivity_that_each_adds": [0.4, 0.1, 0.27, 0.33, 0.14, 0.04, 0.07, 0.02, 0.39, 0.0, 0.36, 0.2, 0.06, 0.62, 0.0, 0.64, 0.16], "other_optical_frequencies_cm-1": [51, 63, 64, 128, 159, 175, 188, 192, 220, 227, 237], "highest_polar_longitudinal_frequency_cm-1": 254}, "ground_state": {"method": "r²SCAN+rVV10", "program": "dft", "energy_above_hull_meV_per_atom": 11, "magnetic_order": "none"}, "notes_on_the_results": {"notes": ["The least direct gap is only 0.86 eV in r²SCAN+rVV10, whose gaps are usually too narrow, so the electronic permittivity and the figures that grow with it may be too large. In our tests r²SCAN's ε∞ was 7% above measurement in GaAs, but 29% in Cu₂O, whose band edge has d states.", "Of the 3.82 that the ions add to the mean permittivity, 0.64 comes from the vibration at 219 cm⁻¹ (kinetic energy 61% Se and 37% In), 0.62 from that at 212 cm⁻¹ (50% Se, 38% In and 11% Ga) and 0.40 from that at 32 cm⁻¹ (48% Ag, 40% Se and 11% In). The polar vibrations' mean frequency, weighted by what each adds and taken over inverse squares, is 71 cm⁻¹.", "The lowest optical vibration's kinetic energy is 48% Ag, 40% Se and 11% In, and the highest one's 62% Ga and 35% Se."]}, "run_times": {"this_property": ["r²SCAN+rVV10 finite-difference Γ-point phonons with their ground state (14 atoms, 64 k-points): 2.0 min on 16 vCPUs (AMD EPYC).", "r²SCAN DFPT permittivity and Born charges with their ground state (14 atoms, 64 k-points, 216-point k-mesh for the density and further k-points of its own for the field's response): 4.1 min on 4 vCPUs (AMD EPYC 9R45).", "Together these used 49 vCPU-minutes."]}}